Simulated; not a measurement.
{"formula": "YFeIrGe2", "space_group": "I-4m2", "property": "altermagnetism and spin splitting", "method": {"name": "r²SCAN", "program": "dft", "known_error": "Its classing of a given order agreed with a second analysis for all 137 antiferromagnets in our tests, so it is as sure as the calculated order and structure."}, "notes": ["In the calculated order, spins are opposed in half of the Fe–Fe pairs at 4.04 Å and in all at 5.72 Å. The real crystal's pattern can be another.", "The values leave out spin–orbit coupling.", "The remaining notes are on the crystal's structure and ground state.", "r²SCAN puts the magnetic metals Cr, Fe and Co too low in energy beside many of their compounds, so one that has been made can seem unstable, most of all where that element is among its competing phases.", "r²SCAN can give a metal moments that are too large, or that the real one lacks, and can choose the wrong order."], "caution": "The crystal's structure or ground state is in some doubt; see the notes after the results.", "values": {"is_altermagnet": false, "largest_spin_moment_within_a_sphere_μB": 2.48}, "structure": {"cell": {"a": 4.043, "c": 10.481}, "sites": [["Y", "2a", 0, 0, 0], ["Fe", "2c", 0, 0.5, 0.25], ["Ir", "2d", 0, 0.5, 0.75], ["Ge", "4e", 0, 0, 0.3805]], "relaxed_in": "r²SCAN", "starting_structure": "a calculated one from the Alexandria database"}, "ground_state": {"method": "r²SCAN", "program": "dft", "energy_above_hull_meV_per_atom": 80, "magnetic_order": "antiferromagnetic"}, "notes_on_the_results": {"notes": ["It isn't an altermagnet, since a translation takes one spin's atoms to the other's, which makes the two spins' bands the same at every k-point. None of the orders that were searched is one.", "The remaining notes are on the crystal's structure and ground state.", "In its magnetic order, a distortion strains the crystal by up to 1.1% and shifts atoms by up to 0.06 Å, which is averaged out in the structure that is given."]}}